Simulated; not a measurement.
{"fragment": "H2", "formula": "H2", "covered_by": "N(CH3)2*, 5 in the cell, or 4.5 a nm²", "face": "Mo(110)", "about": "Part of a network of reactions for the thermal atomic layer deposition of Mo on itself. The slab was cut from the crystal at rev-vdW-DF2's lattice (a = 3.149 Å), and is 6.7 Å thick, with its lowest 50% of atoms held. In rev-vdW-DF2's tests of this slab with Cl, CO and an adatom, a finer k-mesh than the energies' moved an energy of adsorption by up to 0.03 eV (1.5%), a wider cell (where the site was the same) by 0.02 eV (0.8%), and more held layers by 0.02 eV (0.9%), where the percentages are of those energies' mean size. ", "method": "Plane-wave PAW DFT in our DFT code. rev-vdW-DF2 made the structures and vibrations, from starts that learned potentials proposed, and r²SCAN+rVV10, optB88-vdW and RPBE are single points on those structures. optB88-vdW is close kin to rev-vdW-DF2, so their agreement shows little. RPBE has no dispersion, so it binds large fragments too weakly, to the slab and to each other. A star marks what is adsorbed. Energies are electronic, with no zero-point energy unless they say so. PET-MAD ran with D3 dispersion. The slab is Mo64, with its lowest 32 atoms held, in a cell of 1.12 nm² by 25 Å, with a dipole correction. Its k-mesh is 2×2 shifted for structures and 3×3 for energies, which are extrapolated from a Gaussian smearing of 0.2 eV. Each energy had a search for lower electronic states. rev-vdW-DF2's also tested for a magnet, and the other methods have spin only where it found one. In a bond or a structure the slab's atoms are marked (s) and the layer's (l), and z is from the slab's highest atom under the layer alone. Atoms count as bonded within 1.22 times the sum of their covalent radii plus 0.1 Å, and hollows of different stacking aren't told apart. Wavenumbers are with the slab held still, so by the reduced mass the stretch of a bond to one of its atoms is too low, by up to about half where that atom is much the lighter. The layer is held still too, so the stretch of a heavy atom's bond to one of its light atoms can be several times too low. The layer's copies are spectators, and whatever the equation names is added to them. Every structure has that same count, which stay whole on the slab but are arranged anew, and its energy is taken against the layer alone, as its own search arranged it, which needn't be the lowest way. What is added can squeeze the spectators into the rest of a small cell, which can cost more than on a wide face at this coverage. Only a metal atom that is added, bare or in a complex, may bond to spectators, and not if one of its ligands is their like. Any other bond to one counts as another species, and so as another step. Whether such a layer would form, or last at a process's temperature, isn't tested here.", "the_layer_alone_in_rev-vdW-DF2": {"copies_by_their_bonds": {"N to 2 Mo": 3, "H to 1 Mo; N to 2 Mo": 2}}, "known_errors": ["Against 9 binding energies of H, O and small molecules on Ru, Rh and Ir, derived from measurements, the mean absolute error was 0.33 eV (29% of the mean size) in rev-vdW-DF2, 0.49 (43%) in r²SCAN+rVV10, 0.33 (29%) in optB88-vdW and 0.29 (25%) in RPBE. In rev-vdW-DF2, all of them were too strong. RPBE's error is mostly that of NH₃ and two alkanes, which it binds too weakly or not at all. In rev-vdW-DF2, 7 differences between them of over 0.2 eV (0.61 on average) were 25% off, and 100% had the right sign. So rev-vdW-DF2 missed our pass mark (0.2 eV and 25%, with differences under 50% off and 85% right in sign). Trends between faces are barely tested. No measured case had a halogen, a precursor or a large ligand, or was on Mo or a compound.", "That check is of clean faces. Among spectators only two values were checked, water's binding among O on Ru and CO's barrier to burning among O on Rh (with 0.44 of a layer, against the measured 0.5), and the mean absolute error was 0.18 eV (20% of the mean size) in rev-vdW-DF2, 0.33 (37%) in r²SCAN+rVV10, 0.18 (21%) in optB88-vdW and 0.27 (30%) in RPBE. These are too few for a pass.", "A lower arrangement may exist. A fragment that is no step's reactant has seldom had such a start.", "Of 161 random states and tops on covered faces, a search twice as long from another seed found one lower by over 0.1 eV for 29 (18%), by 1.12 eV at most, and only a higher one for 25. It found one for 1 of the 2 that had none.", "In 14 random cases with no spin in the narrower cells, VASP's r²SCAN+rVV10 gave the saddles' heights over their two ends within 0.008 eV of this program's on average (1.0% of their mean size), and 0.04 eV at worst."], "search": "The learned potential PET-MAD relaxed 56 starts, and then 32 changes to the lowest. The starts brought the free molecule down onto the layer or into a hole in it, or took its poses from the clean face, so a lower form may lie behind a barrier. Some were set aside, as it broke up (13 starts). Another learned potential relaxed the lowest again. DFT relaxed 5 of the proposed structures.", "reaction": "H2(g) → H2*", "its_energy_eV": {"covered": {"rev-vdW-DF2": -0.06, "r²SCAN+rVV10": -0.05, "optB88-vdW": -0.08, "RPBE": 0.02, "range": "0.10 eV, of values near zero (0.03 eV without RPBE)", "signs": "too near zero to tell"}, "clean": {"rev-vdW-DF2": -0.4, "r²SCAN+rVV10": -0.49, "optB88-vdW": -0.35, "RPBE": -0.21}}, "rise_from_the_clean_face_eV": {"rev-vdW-DF2": 0.34, "r²SCAN+rVV10": 0.44, "optB88-vdW": 0.27, "RPBE": 0.23, "range": "0.21 eV, 66% of their mean size (0.17 eV without RPBE)", "signs": "agree"}, "in_rev-vdW-DF2": {"bonded": "it lies clear of the slab", "bonded_on_the_clean_face": "H to 1 Mo (×2)", "bonds_to_the_slab_Å": "none, and the nearest contact is 4.80 Å", "own_bonds_Å": {"H1–H2": 0.75}, "bader_charge_e": -0.0, "bader_charges_e": {"H1": -0.0, "H2": -0.0}, "work_function_eV": {"the_layer_alone": 3.07, "with_it": 3.06}, "wavenumbers_cm-1": "43i 86 107 126 148 4279", "to_the_nearest_spectators_Å": ["H2–H(l) 2.52", "H2–H(l) 2.76", "H2–H(l) 2.81"], "structure_Å": "H1 0.00 0.00 4.93; H2 0.27 -0.07 4.24; H(l) 2.46 0.34 3.05; H(l) -1.95 -0.51 2.68; H(l) -0.73 2.28 3.09"}, "notes": ["H2* is bound differently on the clean face (H to 1 Mo (×2)), so the two faces' values are of unlike states."], "doubts": ["Some of these results are doubtful; see the notes after them."], "notes_on_the_results": {"doubts": ["On PET-MAD 13 of 56 starts of H2* broke up, so it may split where it reaches the slab, as most of those starts put it in a ready hole in the layer. Its state is only the lowest that stayed whole.", "On PET-MAD 17 of 40 starts of H2* on the clean face broke up, so it may split as it lands. Its state is only the lowest that stayed whole."]}, "run_times": ["a search for a fragment's layers with the learned potential PET-MAD (136 atoms): 2,316 s on 16 vCPUs (AMD EPYC).", "anneals by molecular dynamics, and relaxations with a learned potential, and not DFT (109 atoms): 113 s on one shared H100.", "relaxations with a learned potential, and not DFT, 2 runs (109 to 111 atoms): 2 to 3 s each on one shared H100.", "rev-vdW-DF2 relaxation of a slab in our DFT code, 9 runs (109 to 111 atoms): 74 to 805 s each on 16 vCPUs (AMD EPYC, Intel Xeon).", "rev-vdW-DF2 single point on a slab in our DFT code, with a search for lower electronic states, 4 runs (109 to 111 atoms): 50 to 385 s each on 16 vCPUs (AMD EPYC).", "a search for a fragment's poses with the learned potential PET-MAD (66 atoms): 113 s on 16 vCPUs (AMD EPYC).", "a search for a fragment's poses among spectators with the learned potential PET-MAD (111 atoms): 825 s on 16 vCPUs (AMD EPYC).", "r²SCAN+rVV10 single point on a slab in our DFT code, with a search for lower electronic states, 3 runs (109 to 111 atoms): 133 to 378 s each on 16 vCPUs (AMD EPYC, Intel Xeon).", "optB88-vdW single point on a slab in our DFT code, with a search for lower electronic states, 3 runs (109 to 111 atoms): 53 to 148 s each on 16 vCPUs (AMD EPYC, Intel Xeon).", "RPBE single point on a slab in our DFT code, with a search for lower electronic states, 3 runs (109 to 111 atoms): 45 to 100 s each on 16 vCPUs (AMD EPYC, Intel Xeon).", "rev-vdW-DF2 force constants of an adsorbate by finite differences in our DFT code (111 atoms): 591 s on 16 vCPUs (Intel Xeon).", "rev-vdW-DF2 relaxation with a molecule's height held in our DFT code, with the learned potential PET-MAD choosing the steps, 2 runs (111 atoms): 101 to 129 s each on 16 vCPUs (AMD EPYC)."]}